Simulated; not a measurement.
{"formula": "Ti3Co4Al", "space_group": "P4/mmm", "property": "relaxed structure and formation energy", "method": {"name": "r²SCAN", "program": "dft", "known_error": "On magnetic metals in our tests, it missed measured formation enthalpies by 0.08 eV per atom and volumes by 2% on average. Its competing phases and elements may have used any of our builds. Put on one zero, their energies agreed within 0.13 meV per atom in nine of ten, but about one magnetic run in fifty ended in another state."}, "notes": ["A learned potential took the relaxation's first steps, and DFT finished it. No distortion of lower symmetry was looked for, except any that an order of spins or orbitals brings, so the crystal may be unstable against one.", "The hull is built from a list of measured and predicted phases of these elements, in the same method. Most of those were relaxed by a learned potential and then loosely by DFT, which in a few left the potential's cell as it was.", "In our tests the cohesive energies of 22 transition metals missed by 0.4 eV per atom on average, and a compound carries its elements' errors in proportion.", "The states at the Fermi level are averaged over about 0.1 eV.", "A label such as Ti1 counts that element's sites, in the structure's order.", "The formation energy is relative to ω-Ti (lower in r²SCAN than its usual form), ferromagnetic fcc Co (lower in r²SCAN than its usual form) and fcc Al.", "Our list of phases has no other structure of this formula, so none was compared.", "r²SCAN puts the magnetic metals Cr, Fe and Co too low in energy beside many of their compounds, so one that has been made can seem unstable, most of all where that element is among its competing phases. In our tests, the formation energies of CoSb, Co₂P, Zr₂Co, HfCo₂, FeGe, FeSi and Cr₃Si lay about 0.1 to 0.2 eV per atom above measured ones, but those of Pt's alloys with Cr or Fe (CrPt₃, FePt, FePt₃ and Fe₃Pt) lay about as far below.", "r²SCAN can give a metal moments that are too large, or that the real one lacks, and can choose the wrong order."], "values": {"formation_energy_eV_per_atom": -0.49, "energy_above_hull_meV_per_atom": 17, "cohesive_energy_eV_per_atom": 5.06, "band_gap_eV": 0.0, "states_at_fermi_level_per_eV_per_atom": 0.38, "unenhanced_sommerfeld_coefficient_mJ_per_K2_per_mol_of_atoms": 0.9, "density_g_per_cm3": 6.56, "volume_Å3_per_atom": 12.86, "magnetic_order": "ferromagnetic", "kind_of_order_is_decided_in_this_method": true, "net_moment_μB_per_formula_unit": 2.96, "dimensions_of_bonding": 3, "is_polar": false, "nearest_neighbours_Å": {"Ti–Co": 2.55, "Co–Al": 2.57}, "neighbours": {"Ti1": "8 Co at 2.55 Å and 6 Ti at 2.95 Å", "Ti2": "8 Co at 2.57 Å, 2 Ti at 2.95 Å and 4 Al at 2.95 Å", "Ti3": "8 Co at 2.55 Å, 2 Al at 2.95 Å and 4 Ti at 2.95 Å", "Co": "6 Ti (4 at 2.55 and 2 at 2.57 Å), 2 Al at 2.57 Å and 6 Co (1 at 2.92, 4 at 2.95 and 1 at 2.99 Å)", "Al": "8 Co at 2.57 Å and 6 Ti at 2.95 Å"}, "lowest_mixture_of_other_formulas": [{"formula": "TiCo", "space_group": "Pm-3m", "share_of_atoms": 0.5, "formation_energy_eV_per_atom": -0.408, "structure_is_from": "the Materials Project"}, {"formula": "Co2TiAl", "space_group": "Fm-3m", "share_of_atoms": 0.5, "formation_energy_eV_per_atom": -0.604, "structure_is_from": "the Materials Project"}], "energy_above_that_mixture_meV_per_atom": 17}, "structure": {"cell": {"a": 4.175, "c": 5.901}, "sites": [["Ti", "1a", 0, 0, 0], ["Ti", "1b", 0, 0, 0.5], ["Ti", "1c", 0.5, 0.5, 0], ["Co", "4i", 0, 0.5, 0.247], ["Al", "1d", 0.5, 0.5, 0.5]], "relaxed_in": "r²SCAN", "before_relaxation": {"source": "a calculated one from the Alexandria database", "space_group": "P4/mmm", "cell": {"a": 4.192, "c": 5.842}, "sites": [["Ti", "1a", 0, 0, 0], ["Ti", "1b", 0, 0, 0.5], ["Ti", "1c", 0.5, 0.5, 0], ["Co", "4i", 0, 0.5, 0.2471], ["Al", "1d", 0.5, 0.5, 0.5]]}}, "notes_on_the_results": {"notes": ["The relaxed crystal is itself among the listed phases, one from Alexandria."]}, "run_times": {"relaxation_and_ground_state": ["The learned potential PET-OMat, first guess at the structure, which DFT may not use (8 atoms): 10 s on 4 vCPUs (AMD EPYC).", "r²SCAN single point, 2 runs (8 atoms, spin-polarised): 14 s (96 k-points) and 21 s (294 k-points, light settings) on 4 vCPUs (AMD EPYC).", "r²SCAN relaxation, 3 runs (spin-polarised): from 11 s (8 atoms, 392 k-points, 7 steps) to 27 s (16 atoms, 200 k-points, 6 steps) on 16 vCPUs, summing to 61 s.", "r²SCAN single point, 16 runs: from 7 s (8 atoms, 294 k-points, light settings) to 30 s (16 atoms, 144 k-points, spin-polarised, light settings) on 4 vCPUs (AMD EPYC), summing to 5.0 min.", "r²SCAN single point, 2 runs (spin-polarised): 25 s (16 atoms, 432 k-points) and 26 s (32 atoms, 96 k-points, light settings) on 16 vCPUs (AMD EPYC).", "r²SCAN single point with band energies (8 atoms, 864 k-points, bands at 207 k-points, spin-polarised): 10 s on 16 vCPUs (AMD EPYC).", "r²SCAN single point with band energies (8 atoms, 864 k-points, bands at 20 k-points, spin-polarised): 25 s on 4 vCPUs (AMD EPYC).", "Together these used 57 vCPU-minutes."]}}